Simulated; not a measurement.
{"formula": "BiScS3", "space_group": "P2_1/m", "property": "point defect", "of": {"defect": "Fe on Sc's site"}, "method": {"name": "HSE06 supercell at one k-point, with the atoms held where r²SCAN+rVV10 left them after a search in PBEsol, and corrected for its size", "program": "VASP 6.6.1, with our DFT code for the band gap and the permittivities, and pydefect 0.10.1 for the correction", "known_error": "Twelve levels of V to Ni in five semiconductors, none an oxide or halide, lay 0.2 eV too near the valence band on average and up to 0.75."}, "notes": ["Charges from +3 to −3 were calculated, in a supercell of 50 atoms whose images lie 10.0 Å apart. There, at one mean-value k-point, away from Γ, VASP relaxed 35 defect structures with PBEsol, and then, with r²SCAN+rVV10, the best at each charge that the defect held. A relaxation stops, often at its first step in the second functional, once it is predicted to gain under 4 meV more in the first or 8 meV in the second, and that gain is counted. One that runs out of steps may have up to 50 meV left. The size correction (after Kumagai and Oba) uses a static permittivity of 13 to 47 by axis.", "Where Fe has a partly filled d or f shell, its levels are less sure, since its structures and spins come from semilocal functionals, and a hybrid too can misplace such a shell.", "Only the nearest neighbours are listed, so longer bonds may be left out.", "The remaining notes are on the crystal's structure and ground state.", "Without spin–orbit coupling, the gap in r²SCAN+rVV10 of a compound of Pb, Bi or Po can be far wider than the real one, as it is in PbTe and Bi₂Te₃.", "With spin–orbit coupling a gap in r²SCAN+rVV10 is usually too narrow, so it needn't be nearer the real one than the gap without."], "caution": "Some of these results are doubtful; see the notes after them.", "values": {"host_band_gap_eV": 1.81, "stable_charges": [0, -1], "transition_levels": [{"charges": "0/-1", "above_valence_band_eV": 0.69, "below_conduction_band_eV": 1.12}]}, "structure": {"cell": {"a": 6.365, "b": 3.831, "c": 10.6, "beta": 103.85}, "sites": [["Bi", "2e", 0.1316, 0.25, 0.1599], ["Sc", "2e", 0.2622, 0.25, 0.5174], ["S", "2e", 0.5184, 0.25, 0.3557], ["S", "2e", 0.7262, 0.25, 0.9698], ["S", "2e", 0.9536, 0.25, 0.6301]], "relaxed_in": "r²SCAN+rVV10", "starting_structure": "a calculated one from the Alexandria database"}, "ground_state": {"method": "r²SCAN+rVV10", "program": "our DFT code", "energy_above_hull_meV_per_atom": 50, "magnetic_order": "none"}, "notes_on_the_results": {"notes": ["VASP then ran HSE06 on four of the defect's structures and on the perfect cell, with the atoms held. Those are the states that were stable in r²SCAN or might become so, with any other spin that lay lowest in PBEsol but that neither of the two could hold, and the hybrid hasn't tested any other charge. The valence-band top is the perfect cell's highest level, moved by r²SCAN's step from its k-point to the true top, and the gap of 1.8 eV is HSE06's by our DFT code. These values leave out spin–orbit coupling, which narrows the ground state's gap by 0.29 eV.", "As the Fermi level rises through the gap, the defect's charge goes from 0 to −1. (0/−1) lies 0.69 eV above the valence-band top and 1.12 eV below the conduction-band bottom. No positive state was found to be stable in the gap (though the crossing (+1/0) lies only 0.19 eV inside the valence band).", "Counting from the valence-band top, the study from r²SCAN+rVV10's energies, in the same gap, has (+1/0) at 0.12 eV; (0/−1) at 0.91 eV.", "At a charge of −1, with four unpaired electrons and 94% of the atoms' spin on one Fe, it has 6 S at 2.43 to 2.81 Å, where Sc had 6 S at 2.53 to 2.64 Å. At a charge of 0, with five unpaired electrons and 86% of the atoms' spin on one Fe, it has 6 S at 2.40 to 2.70 Å, where Sc had 6 S at 2.53 to 2.64 Å.", "In r²SCAN another spin lay about as low at a charge of +1. The hybrid may not have been run with that spin, so such a charge may be more stable than it seems here."]}, "run_times": {"this_property": ["Our DFT code, r²SCAN single point, 2 runs (10 atoms): 9 s (36 k-points) and 20 s (150 k-points) on 4 vCPUs (AMD EPYC).", "Our DFT code, r²SCAN single point with band energies (10 atoms, 36 k-points, bands at 101 k-points): 8 s on 16 vCPUs (AMD EPYC).", "Our DFT code, r²SCAN single point with band energies, 2 runs (10 atoms, 36 k-points): 10 s (bands at 24 k-points) and 13 s (bands at 10 k-points) on 4 vCPUs (AMD EPYC).", "Our DFT code, HSE06 single point with band energies (10 atoms, 60 k-points, bands at 1 k-point): 2.0 min on 16 vCPUs (AMD EPYC).", "Our DFT code, r²SCAN single point with band energies (10 atoms, 80 k-points, bands at 4 k-points): 11 s on 4 vCPUs (AMD EPYC).", "Our DFT code, r²SCAN DFPT Γ-point phonons, permittivity and Born charges with their ground state (10 atoms, 60 k-points, further k-points of its own for the field's response): 32 s on 16 vCPUs (AMD EPYC).", "pydefect, finite-size charge corrections, 39 runs: 2 to 3 s each on 4 vCPUs (AMD EPYC), summing to 1.9 min.", "Its runs, timed or not, include those on the perfect crystal, and the semilocal search for the defect's structures."]}}